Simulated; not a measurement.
{"formula": "TiPtCuGa", "space_group": "F-43m", "property": "orbital make-up of the electronic states", "method": {"name": "r²SCAN, with Löwdin's projections of the states", "program": "our DFT code", "known_error": "In our tests on 61 crystals, our DFT code and VASP agreed within 0.05 eV on a centre and 1 point on a share nine times in ten, but another choice of orbitals often changes a share by 10 to 60% of itself, and typically moves a centre by 0.1 eV, or by 0.3 for an early metal's d and 0.7 for a metal's p."}, "notes": ["Our DFT code projects the states on free atoms' orbitals, made orthogonal by Löwdin's method, and our own script averages over energy, so counts and shares are approximate.", "A shell's centre is the mean energy of the middle 80% of its filled states, over all its element's atoms, and its marks are the means around their 10% and 90% points. Its count includes its share of the bonds, so a formally empty shell has one too.", "Energies are from the Fermi level, and states are counted down to −12 eV, or −17 for Ti 3d, Ga 4s and Ga 4p. A shell may have gaps between its marks, so its centre is a mean and needn't be a level. Weight in a distant band can pull a mark far out, and the centre too.", "Densities of states are of both spins, and are converged to about 5%, except beside narrow peaks and in dips. Those at the Fermi level are averaged over about 0.1 eV, so beside a steep edge they take in its tail.", "The rest of the states lies in shells that aren't named, such as most elements' outer s, or in no orbital, as between the atoms. Most metals' empty p shells aren't projected on, so their neighbours' counts and shares take in part of that weight.", "These states are calculated without spin–orbit coupling, which would split Pt 5d."], "values": {"filled_shells": {"Ti 3d": {"electrons_per_atom": 2.9, "centre_eV": -2.38, "lower_mark_eV": -5.7, "upper_mark_eV": -0.2}, "Pt 5d": {"electrons_per_atom": 8.9, "centre_eV": -4.3, "lower_mark_eV": -5.8, "upper_mark_eV": -2.4}, "Cu 3d": {"electrons_per_atom": 9.7, "centre_eV": -3.3, "lower_mark_eV": -4.5, "upper_mark_eV": -2.2}, "Ga 4s": {"electrons_per_atom": 1.2, "centre_eV": -7.63, "lower_mark_eV": -9.6, "upper_mark_eV": -2.3}, "Ga 4p": {"electrons_per_atom": 2.8, "centre_eV": -3.86, "lower_mark_eV": -6.7, "upper_mark_eV": -0.7}}, "states_at_the_fermi_level_per_eV_per_atom": 0.3, "mean_states_per_eV_per_atom_in_ranges_from_the_fermi_level": {"−1.5 to 0 eV": 0.54, "−0.3 to 0 eV": 0.55, "0 to 0.3 eV": 0.18, "0 to 1.5 eV": 0.81}, "shares_at_the_fermi_level_percent": {"Ti 3d": 57, "Pt 5d": 13, "Ga 4p": 12, "Cu 3d": 10, "Ga 4s": 1, "the rest": 8}, "states_at_the_fermi_level_per_eV_per_atom_of_its_element": {"Ti 3d": 0.69, "Pt 5d": 0.15, "Cu 3d": 0.12, "Ga 4s": 0.007, "Ga 4p": 0.14}}, "structure": {"cell": {"a": 6.113}, "sites": [["Ti", "4a", 0, 0, 0], ["Pt", "4c", 0.25, 0.25, 0.25], ["Cu", "4d", 0.75, 0.75, 0.75], ["Ga", "4b", 0.5, 0.5, 0.5]], "relaxed_in": "r²SCAN", "starting_structure": "a calculated one from the Open Quantum Materials Database"}, "ground_state": {"method": "r²SCAN", "program": "our DFT code", "energy_above_hull_meV_per_atom": 48, "magnetic_order": "none"}, "notes_on_the_results": {"notes": ["Within 1.5 eV of the Fermi level the density of states, per eV and atom and averaged over about 0.1 eV, is highest (2.10) at +1.35 eV. Within 1.5 eV of the Fermi level it is lowest (0.16) at +0.15 eV."]}, "run_times": {"this_property": ["Our DFT code, r²SCAN single point with density of states (4 atoms, 10×10×10 k-mesh, 19×19×19 k-mesh for the density of states): 21 s on 4 vCPUs (AMD EPYC)."]}}